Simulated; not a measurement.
{"formula": "C15H13BrCl2N2O3", "space_group": "P-1", "property": "orbital make-up of the electronic states", "method": {"name": "r²SCAN+rVV10, with Löwdin's projections of the states", "program": "our DFT code", "known_error": "In our tests on 61 crystals, our DFT code and VASP agreed within 0.05 eV on a centre and 1 point on a share nine times in ten, but another choice of orbitals often changes a share by 10 to 60% of itself, and typically moves a centre by 0.1 eV, or by 0.3 for an early metal's d and 0.7 for a metal's p."}, "notes": ["Our DFT code projects the states on free atoms' orbitals, made orthogonal by Löwdin's method, and our own script averages over energy, so counts and shares are approximate.", "A shell's centre is the mean energy of the middle 80% of its filled states, over all its element's atoms, and its marks are the means around their 10% and 90% points. Its count includes its share of the bonds, so a formally empty shell has one too.", "Energies are from the valence-band top, and states are counted down to −12 eV. A shell may have gaps between its marks, so its centre is a mean and needn't be a level. Weight in a distant band can pull a mark far out, and the centre too.", "The shares of the highest filled and the lowest empty state are means over any states that are degenerate with them. Those within 0.3 eV can differ, since a flatter band nearby can outweigh that state.", "The rest of the states lies in shells that aren't named, such as most elements' outer s, or in no orbital, as between the atoms.", "These states are calculated without spin–orbit coupling, which would split Br 4p.", "The remaining notes are on the crystal's structure and ground state.", "In a crystal of molecules, the gap in r²SCAN+rVV10 was typically 35 to 45% narrower than by G₀W₀ in our tests."], "caution": "Some of these results are doubtful; see the notes after them.", "structure": {"cell": {"a": 3.804, "b": 12.344, "c": 16.699, "alpha": 73.91, "beta": 87.48, "gamma": 87.47}, "sites": [["C", "2i", 0.0117, 0.3858, 0.3359], ["C", "2i", 0.0607, 0.8469, 0.8876], ["C", "2i", 0.125, 0.1998, 0.0309], ["C", "2i", 0.1599, 0.316, 0.0014], ["C", "2i", 0.174, 0.3059, 0.2889], ["C", "2i", 0.201, 0.1852, 0.3422], ["C", "2i", 0.239, 0.155, 0.6899], ["C", "2i", 0.259, 0.1298, 0.9834], ["C", "2i", 0.3267, 0.3618, 0.9247], ["C", "2i", 0.3326, 0.2226, 0.6117], ["C", "2i", 0.374, 0.9378, 0.4178], ["C", "2i", 0.4202, 0.1753, 0.906], ["C", "2i", 0.4533, 0.2915, 0.8763], ["C", "2i", 0.4705, 0.8245, 0.4429], ["C", "2i", 0.4764, 0.0013, 0.3377], ["H", "2i", -0.0635, 0.4663, 0.2927], ["H", "2i", 0.0182, 0.306, 0.2352], ["H", "2i", 0.0586, 0.3704, 0.0386], ["H", "2i", 0.082, 0.1881, 0.7342], ["H", "2i", 0.1705, 0.9852, 0.802], ["H", "2i", 0.1942, 0.4015, 0.3798], ["H", "2i", 0.2229, 0.6494, 0.6281], ["H", "2i", 0.233, 0.0396, 0.0067], ["H", "2i", 0.2219, 0.9763, 0.4591], ["H", "2i", 0.3897, 0.7749, 0.5046], ["H", "2i", 0.4342, 0.3326, 0.2623], ["H", "2i", 0.5139, 0.1512, 0.2478], ["H", "2i", 0.4767, 0.8787, 0.1314], ["O", "2i", 0.0366, 0.9576, 0.8598], ["O", "2i", 0.0543, 0.1528, 0.4108], ["O", "2i", 0.2244, 0.7866, 0.8503], ["N", "2i", 0.3339, 0.0456, 0.7146], ["N", "2i", 0.3967, 0.1151, 0.3049], ["Br", "2i", 0.1827, 0.3761, 0.5796], ["Cl", "2i", 0.3533, 0.6526, 0.2206], ["Cl", "2i", 0.3769, 0.5056, 0.8901]], "relaxed_in": "r²SCAN+rVV10", "starting_structure": "a measured one from the Crystallography Open Database"}, "values": {"filled_shells": {"C 2p": {"electrons_per_atom": 2.7, "centre_eV": -5.18, "lower_mark_eV": -9.8, "upper_mark_eV": -1.5}, "H 1s": {"electrons_per_atom": 0.7, "centre_eV": -5.86, "lower_mark_eV": -10.5, "upper_mark_eV": -2.9}, "O 2p": {"electrons_per_atom": 4.7, "centre_eV": -3.8, "lower_mark_eV": -7.9, "upper_mark_eV": -0.8}, "N 2p": {"electrons_per_atom": 3.7, "centre_eV": -5.12, "lower_mark_eV": -10.2, "upper_mark_eV": -1.0}, "Br 4p": {"electrons_per_atom": 5.0, "centre_eV": -2.28, "lower_mark_eV": -5.4, "upper_mark_eV": -0.7}, "Cl 3p": {"electrons_per_atom": 5.0, "centre_eV": -3.46, "lower_mark_eV": -6.8, "upper_mark_eV": -1.5}}, "shares_within_0.3_eV_of_the_valence_band_top_percent": {"C 2p": 46, "N 2p": 23, "Br 4p": 21, "O 2p": 8, "the rest": 1}, "shares_within_0.3_eV_of_the_conduction_band_bottom_percent": {"C 2p": 76, "O 2p": 15, "Cl 3p": 3, "N 2p": 1, "the rest": 5}, "shares_of_the_highest_filled_state_percent": {"C 2p": 42, "Br 4p": 32, "N 2p": 20, "O 2p": 5, "the rest": 1}, "shares_of_the_lowest_empty_state_percent": {"C 2p": 76, "O 2p": 16, "Cl 3p": 3, "the rest": 5}}, "ground_state": {"method": "r²SCAN+rVV10", "program": "our DFT code", "energy_above_hull_meV_per_atom": 258, "magnetic_order": "none"}, "notes_on_the_results": {"notes": ["What a shell has below the lowest energy that is counted, as in the 2s bands of N, O and F, is left out, so its count can be short. That limit may run through a band here, so the marks and centres of H 1s and N 2p may depend on it."]}, "run_times": {"this_property": ["Our DFT code, r²SCAN+rVV10 single point with density of states (72 atoms, 63 k-points, 300-point k-mesh for the density of states): 7.3 min on 16 vCPUs (Intel Xeon)."]}}